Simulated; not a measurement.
{"formula": "Rb2LiLuF6", "space_group": "Fm-3m", "property": "refractive index and optical absorption", "method": {"name": "r²SCAN by independent particles, moved to HSE06's gap, without excitons, local fields, phonons or spin–orbit coupling", "program": "dft", "known_error": "In our tests on 54 crystals with direct gaps over 1.2 eV, it missed the refractive index measured below the gap by 3% on average, while Abbe numbers were about a quarter too high, and absorption near the edge was often only half the measured."}, "notes": ["r²SCAN puts lutetium's filled 4f level too high, so it may form the valence top here or mix into it, where a real crystal's doesn't.", "The onsets rest on HSE06's gap, which is too narrow in such halides, and leave out excitons, which lower a real edge and so take back part of that error. In our tests on five, that gap lay from 1.5 eV under the measured edge of absorption to 0.3 above it.", "The remaining notes are on the crystal's structure and ground state.", "r²SCAN puts Lu's filled 4f levels above fluorine's 2p band, so a fluoride's gap can be too narrow in r²SCAN. In our tests two Lu fluorides' gaps lay 1.2 to 1.3 eV under those with Y in place of Lu, against 0.2 to 0.3 in HSE06.", "The gap of a halide in r²SCAN is typically 25 to 35% too narrow, by our tests."], "caution": "Some of these results are doubtful; see the notes after them.", "structure": {"cell": {"a": 8.466}, "sites": [["Rb", "8c", 0.25, 0.25, 0.25], ["Li", "4a", 0, 0, 0], ["Lu", "4b", 0.5, 0.5, 0.5], ["F", "24e", 0.2485, 0, 0]], "relaxed_in": "r²SCAN", "starting_structure": "a guess, made by putting other elements into another crystal's structure, and relaxing or resizing it with learned potentials"}, "values": {"refractive_index_at_long_wavelengths": 1.47, "electronic_permittivity": 2.15, "refractive_index_at_589_nm": 1.47, "abbe_number": 110, "onset_of_direct_absorption_at_1_per_μm_eV": 9.31, "onset_above_band_gap_eV": 0.1, "onset_of_direct_absorption_at_10_per_μm_eV": 10.71, "direct_absorption_at_589_nm_per_μm": 0, "efficiency_of_an_ideal_solar_cell_0.5_μm_thick_by_direct_absorption_percent": 0.0}, "ground_state": {"method": "r²SCAN", "program": "dft", "energy_above_hull_meV_per_atom": 13, "magnetic_order": "none"}, "notes_on_the_results": {"notes": ["Every transition is moved up by 2.06 eV, which makes the least direct gap 9.21 eV, as in HSE06. That is also its band gap.", "The transition across r²SCAN's least direct gap, at Γ, is allowed: its Kane energy 2|p|²/m is 1.32 eV, as a mean over polarisations. That is summed over the 3 transitions within about 0.03 eV of the lowest.", "Up to 16 eV, the mean ε₂, smoothed by 0.1 eV, has peaks of 2.5 at 11.1 eV, 3.1 at 12.4 eV, 2.7 at 14.1 eV and 2.1 at 15.5 eV.", "Spin–orbit coupling, which is left out, narrows the least direct gap by 0.15 eV, and may move the onsets by as much."]}, "run_times": {"this_property": ["HSE06 single point with band energies (10 atoms, 4×4×4 k-mesh, bands at 1 k-point): 9 s on 16 vCPUs (Intel Xeon).", "r²SCAN single point with independent-particle optics (10 atoms, 5×5×5 k-mesh, 86 bands, k·p interpolation between the k-points): 41 s on 4 vCPUs (Intel Xeon).", "r²SCAN single point with independent-particle optics (10 atoms, 5×5×5 k-mesh, 1 k-point for the optics, 29 empty bands): 13 s on 4 vCPUs (Intel Xeon).", "Together these used 6.0 vCPU-minutes."]}}